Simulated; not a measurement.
{"formula": "K2SeBr6", "space_group": "P4/mnc", "property": "doping limits", "method": {"name": "r²SCAN+rVV10 supercells of the charged native defects, at one k-point, corrected for their size, and set against HSE06's band edges", "program": "VASP 6.6.1, with our DFT code for the band edges and the permittivity, and pydefect 0.10.1 for the correction", "known_error": "Where two crystals' limits differed by 0.75 eV or more, the one with the lower value had reached the higher measured carrier density in 26 of 26 p-type pairs, mostly against three oxides, and 36 of 47 n-type ones, and in wide gaps the limits can be too hopeful by 0.7 eV or more."}, "notes": ["The limits are from vacancies of K, Se and Br; the vacancy of a whole SeBr₆ ion; interstitial K, Se and Br; the antisites Br on K, Br on Se, K on Br, Se on Br, Se on K and K on Se. Net charges are in brackets, with any spin. With its electrons paired, each is taken at its usual charges, or, if it has none, at growing charges of both signs, up to one that is too great for it, and beyond 4 only as far as its ions' full charges lead. Unpaired electrons are tried where one of those states has a level for them. A listed state needn't be the defect's stable one anywhere in the gap, and at a high charge may include carriers that the host traps beside it. No molecular ion was calculated as an interstitial. The supercell has 54 atoms, and its images lie 10.1 Å apart. There, at one mean-value k-point, away from Γ, VASP relaxed 92 defect structures with PBEsol, and then, with r²SCAN+rVV10, each defect's best at each charge that it held. A relaxation stops, often at its first step in the second functional, once it is predicted to gain under 4 meV more in the first or 8 meV in the second, and that gain is counted. One that runs out of steps may have up to 50 meV left. The size correction (after Kumagai and Oba) uses a static permittivity of 7.9 to 10.6 by axis.", "A limit is the Fermi level at which the first of these native defects costs nothing, and says nothing of whether a dopant dissolves or is shallow. The growth may be as rich in Br as the element is at 0 K, and isn't limited by the hot gas.", "The remaining notes are on the crystal's structure and ground state.", "The gap of a halide in r²SCAN+rVV10 is typically 25 to 35% too narrow, by our tests."], "caution": "Some of these results are doubtful; see the notes after them.", "structure": {"cell": {"a": 7.163, "c": 10.763}, "sites": [["K", "4d", 0, 0.5, 0.25], ["Se", "2a", 0, 0, 0], ["Br", "4e", 0, 0, 0.2403], ["Br", "8h", 0.2053, 0.2957, 0]], "relaxed_in": "r²SCAN+rVV10", "starting_structure": "a calculated one from the Materials Cloud three-dimensional crystals database, as copied in the data set Massive Atomic Diversity"}, "values": {"host_band_gap_eV": 2.48, "p_type_limit_above_valence_band_eV": null, "n_type_limit_below_conduction_band_eV": 0.59, "growth_for_these_limits": "the best for each doping"}, "ground_state": {"method": "r²SCAN+rVV10", "program": "our DFT code", "energy_above_hull_meV_per_atom": 0, "magnetic_order": "none"}, "notes_on_the_results": {"notes": ["Aligned by the mean electrostatic potential, HSE06's valence-band top lies 0.24 eV below r²SCAN+rVV10's, and its conduction-band bottom 0.23 eV above r²SCAN+rVV10's, whose gap is 2.01 eV with the supercell's settings. The chemical potentials are bounded by the crystal's competing phases, calculated in our DFT code with r²SCAN+rVV10 at 0 K. Any lower form of its own formula is ignored.", "p-type limit: not settled, since the whole cell rearranged around interstitial Se (6+), interstitial Se (4+), one form of Br on K (2+), Br on K (4+), Br on Se (3+), one form of K on Br (2+), Se on Br (3+), Se on Br (5+), Se on K (5+) and one form of Se on K (3+), which might pin first. The structures that did settle put it at 0.12 eV or more, counted from the valence-band top into the gap. With the Fermi level at that value, the Br vacancy (+) costs nothing. This is with chemical potentials, counted from the elements at 0 K, of −4.15 eV for K, −0.84 eV for Se and 0.00 eV for Br, in equilibrium with elemental Br and solid KBr₃ (structure by analogy).", "In that growth, with the Fermi level at the valence-band top, the formation energies, in the order in which the donors would pin it, are −0.12 eV for the Br vacancy (+), −0.02 eV for interstitial Br (+), 0.19 eV for Se on K (2+, spin 1/2), 0.20 eV for Br on K (2+), 0.49 eV for K on Br (2+), 0.29 eV for Br on K (+, spin 1/2), 0.38 eV for interstitial K (+), 0.41 eV for Se on K (+), 0.87 eV for the SeBr₆ vacancy (2+), 1.34 eV for Se on K (3+), 1.45 eV for Se on Br (2+, spin 1/2), 1.10 eV for Br on Se (+), 1.40 eV for K on Br (+, spin 1/2) and 1.60 eV for Se on Br (+). Where a defect costs more at a greater charge, by these energies it never takes that charge with the Fermi level in the gap. For K on Br (4+) and a lower form of Se on Br (+) there is only a rough estimate from PBEsol, by which each would pin the Fermi level later. Around the Br vacancy (+), its nearest Se (at first 2.58 Å away) moves about 0.25 Å outwards.", "n-type limit: 0.59 eV, counted from the conduction-band bottom into the gap. With the Fermi level there, the K vacancy (−) costs nothing. This is in the growth that favours n-type doping most, with chemical potentials, counted from the elements at 0 K, of −3.66 eV for K, 0.00 eV for Se and −0.30 eV for Br, in equilibrium with elemental Se and solid KBr from the Materials Project.", "In that growth, with the Fermi level at the conduction-band bottom, the formation energies, in the order in which the acceptors would pin it, are −0.59 eV for the K vacancy (−), −0.07 eV for Se on Br (−), −0.11 eV for Se on Br (2−, spin 1/2), 0.01 eV for the Br vacancy (−), 0.06 eV for K on Se (3−), 0.66 eV for Br on K (4−, spin 1), 0.55 eV for Br on K (2−), 1.24 eV for Br on Se (3−), 0.62 eV for Br on K (−, spin 1/2), 1.38 eV for K on Se (2−, spin 1/2), 1.46 eV for Br on Se (2−, spin 1/2), 1.38 eV for interstitial Br (−) and 1.94 eV for Br on Se (−). Where a defect costs more at a greater charge, by these energies it never takes that charge with the Fermi level in the gap. For the Se vacancy (4−), a lower form of Br on Se (3−), Br on Se (5−) and a lower form of Br on Se (2−, spin 1/2) there is only a rough estimate from PBEsol, by which each would pin the Fermi level later. Around the K vacancy (−), its 12 nearest Br (at first 3.40 to 4.02 Å away) move about 0.05 Å outwards.", "HSE06 often falls short in a gap this wide. DD-RSH-CAM, a hybrid whose exact exchange follows the crystal's screening in r²SCAN, puts the band edges 3.2 eV apart, by our DFT code and without spin–orbit coupling. With its edges in place of HSE06's, the same defects would give an n-type limit of 0.89 eV. In our tests on four oxides and nitrides, published n-type limits lay within about 0.2 eV of DD-RSH-CAM's, and three p-type ones between the two hybrids'.", "Br on K (3−), Br on K (5−), K on Br (2−) and Se on Br (3−) are left out, since each doesn't hold that charge here, and gives electrons to the conduction band or to distant atoms. Whether a defect holds a charge was tested only in PBEsol or r²SCAN, so a state that is left out might be held with the Fermi level between r²SCAN's band edge and HSE06's. One of the runs for Br on K (4−, spin 1) gave no usable energy, so a cheaper form may have been missed. A hole or an electron in a wide orbital that is made of a band's own states is taken to move with that band's edge from r²SCAN to HSE06. The formation energies above include that change, which is 0.48 eV for Se on K (3+) and 0.24 eV for K on Se (2−, spin 1/2).", "Another form of this crystal is 2 meV per atom lower, so this one may be unstable to a distortion that this supercell can't hold."]}, "run_times": {"this_property": ["Our DFT code, r²SCAN single point, 2 runs (18 atoms): 12 s (36 k-points) and 15 s (72 k-points) on 4 vCPUs (AMD EPYC).", "Our DFT code, r²SCAN single point with band energies (18 atoms, 36 k-points, bands at 30 k-points): 11 s on 16 vCPUs (AMD EPYC).", "Our DFT code, r²SCAN single point with band energies (18 atoms, 36 k-points, bands at 13 k-points): 17 s on 4 vCPUs (AMD EPYC).", "Our DFT code, HSE06 single point (18 atoms, 32 k-points): 50 s on 32 vCPUs (Intel Xeon).", "Our DFT code, r²SCAN single point with band energies (18 atoms, 32 k-points, bands at 4 k-points): 13 s on 4 vCPUs (Intel Xeon).", "Our DFT code, r²SCAN DFPT Γ-point phonons, permittivity and Born charges with their ground state (18 atoms, 36 k-points, further k-points of its own for the field's response): 88 s on 16 vCPUs (Intel Xeon).", "pydefect, finite-size charge corrections, 120 runs: 2 to 3 s each on 4 vCPUs, summing to 4.3 min.", "Our DFT code, r²SCAN DFPT permittivity and Born charges with their ground state (18 atoms, 36 k-points, further k-points of its own for the field's response): 22 s on 16 vCPUs (AMD EPYC).", "Our DFT code, RPA@r²SCAN dielectric matrix at one q-point with its ground state (18 atoms, 2 k-points, 2,304 empty bands, 100 eV screening cutoff): 3.1 min on 16 vCPUs (Intel Xeon).", "Our DFT code, DD-RSH-CAM single point (18 atoms, 32 k-points): 93 s on 32 vCPUs (Intel Xeon).", "Its runs, timed or not, include those on the perfect crystal, and any on an element, but not those behind its hull of competing phases."]}}